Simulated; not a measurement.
{"formula": "Ta6CrGa2", "space_group": "P-62m", "property": "Bader charges", "method": {"name": "r²SCAN, with Bader's analysis of the density", "program": "our DFT code", "known_error": "In our tests on over 100 crystals, our DFT code's and VASP's mean charges of an element differed by 0.01 e in the median, and by about 0.3 e at most, in perchlorates, where our DFT code's match a calculation with all the electrons."}, "notes": ["Sites are numbered by element in the order of the structure's list, and are given only where an element's atoms differ by 0.05 e or more.", "A Bader charge is not an oxidation state: in a salt it's usually smaller, and in an alloy it also counts how the atoms share the space.", "Our own script averages the atoms' charges, and gives any maximum of the density on a bond between two like atoms of a non-metal or metalloid to those atoms.", "Electrons between the atoms, as in an electride, count as an atom's unless the density has a maximum there.", "The values leave out spin–orbit coupling.", "The remaining notes are on the crystal's structure and ground state.", "r²SCAN puts the magnetic metals Cr, Fe and Co too low in energy beside many of their compounds, so one that has been made can seem unstable, most of all where that element is among its competing phases."], "values": {"mean_charges_e": {"Ta": 0.51, "Cr": -0.86, "Ga": -1.1}, "charges_of_unlike_sites_e": {"Ta1": 0.61, "Ta2": 0.41}, "mean_basin_volumes_Å3": {"Ta": 16.8, "Cr": 14.2, "Ga": 17.5}}, "structure": {"cell": {"a": 7.345, "c": 3.214}, "sites": [["Ta", "3f", 0.3994, 0, 0], ["Ta", "3g", 0.7414, 0, 0.5], ["Cr", "1a", 0, 0, 0], ["Ga", "2d", "1/3", "2/3", 0.5]], "relaxed_in": "r²SCAN", "starting_structure": "a calculated one from the Alexandria database"}, "ground_state": {"method": "r²SCAN", "program": "our DFT code", "energy_above_hull_meV_per_atom": 98, "magnetic_order": "none"}, "run_times": {"this_property": ["Our DFT code, r²SCAN single point with Bader charges (9 atoms, 735 k-points): 93 s on 4 vCPUs (Intel Xeon)."]}}